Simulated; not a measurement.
{"formula": "Mg2HfO4", "space_group": "Fd-3m", "property": "phonon spectrum", "method": {"name": "harmonic phonons by finite displacements in r²SCAN", "program": "The DFT code for the forces and phonopy 4.13 for the interpolation, with our own scripts for the force constants and sums", "known_error": "In our tests of r²SCAN on insulators without moments, the highest optical frequency at Γ, without any longitudinal shift, was typically 1.3% from the measured one (91 crystals) and the entropy at 298 K 1.2% (62), with nine in ten within about 6 and 4%, but one soft polar mode was 30% too low."}, "notes": ["The force constants are from frozen waves at 6 distinct wavevectors, on a superlattice that is at least 17 Å across.", "The LO–TO splitting is from Born charges and ε∞ found by perturbation theory with r²SCAN.", "The sums over the modes are given whether or not the crystal survives to each temperature, and leave out anharmonicity and thermal expansion.", "An instability between the calculated wavevectors could be missed, as could a weak one to a uniform strain.", "The Debye temperature is that of a Debye spectrum with the same mean frequency, and can lie far from the usual one, which rests on the sound waves.", "The dispersion's lines are in the reciprocal axes of the conventional cell, and run from Γ up to the wave that doubles the primitive cell. A point with * is interpolated, which is least sure for the lowest branches, and can make a real mode imaginary. At ζ = 0 the longitudinal modes have their shift for that direction.", "The values leave out spin–orbit coupling.", "The remaining notes are on the crystal's structure and ground state.", "The gap in r²SCAN is typically 20 to 30% too narrow, by our tests."], "structure": {"origin_choice": 2, "cell": {"a": 8.603}, "sites": [["Mg", "16c", 0, 0, 0], ["Hf", "8b", 0.375, 0.375, 0.375], ["O", "32e", 0.2433, 0.2433, 0.2433]], "relaxed_in": "r²SCAN", "starting_structure": "a calculated one from the Open Quantum Materials Database"}, "values": {"has_imaginary_modes": false, "highest_frequency_cm-1": 785, "optical_frequencies_at_gamma_cm-1": [124, 124, 124, 188, 188, 188, 222, 222, 222, 273, 273, 273, 308, 308, 327, 327, 370, 370, 370, 373, 373, 373, 410, 410, 410, 472, 472, 472, 477, 477, 488, 604, 604, 604, 605, 605, 605, 767, 785], "frequencies_at_zone_boundary_cm-1": {"L": [89, 89, 96, 96, 130, 158, 190, 190, 207, 269, 269, 289, 290, 290, 310, 317, 322, 322, 349, 363, 363, 370, 370, 372, 372, 379, 379, 428, 440, 455, 455, 457, 457, 544, 603, 603, 611, 611, 693, 721, 773, 773], "X": [99, 99, 114, 114, 144, 144, 184, 184, 275, 275, 287, 287, 298, 298, 301, 301, 309, 309, 347, 347, 369, 369, 376, 376, 388, 388, 426, 426, 437, 437, 449, 449, 468, 468, 599, 599, 621, 621, 737, 737, 750, 750]}, "dispersion_cm-1": {"(ζ, 0, 0)": {"ζ = 0": [0, 0, 0, 124, 124, 124, 188, 188, 192, 222, 222, 222, 273, 273, 273, 308, 308, 327, 327, 370, 370, 373, 373, 373, 397, 410, 410, 472, 472, 472, 477, 477, 480, 488, 604, 604, 605, 605, 605, 760, 767, 785], "ζ = 1/2": [73, 73, 106, 111, 111, 132, 194, 194, 229, 234, 234, 246, 276, 306, 306, 307, 321, 335, 335, 361, 361, 377, 377, 383, 383, 388, 408, 423, 462, 464, 464, 464, 470, 482, 600, 600, 614, 614, 663, 753, 759, 777], "ζ = 1": [99, 99, 114, 114, 144, 144, 184, 184, 275, 275, 287, 287, 298, 298, 301, 301, 309, 309, 347, 347, 369, 369, 376, 376, 388, 388, 426, 426, 437, 437, 449, 449, 468, 468, 599, 599, 621, 621, 737, 737, 750, 750]}, "(ζ, ζ, 0)": {"ζ = 0": [0, 0, 0, 124, 124, 124, 188, 188, 192, 222, 222, 222, 273, 273, 273, 308, 308, 327, 327, 370, 370, 373, 373, 373, 397, 410, 410, 472, 472, 472, 477, 477, 480, 488, 604, 604, 605, 605, 605, 760, 767, 785], "ζ = 1/2": [70, 100, 112, 116, 125, 144, 191, 211, 230, 236, 238, 280, 291, 296, 306, 327, 327, 336, 354, 358, 359, 362, 364, 368, 380, 391, 400, 411, 442, 452, 453, 456, 475, 515, 601, 603, 613, 613, 691, 749, 752, 773], "ζ = 1": [99, 99, 114, 114, 144, 144, 184, 184, 275, 275, 287, 287, 298, 298, 301, 301, 309, 309, 347, 347, 369, 369, 376, 376, 388, 388, 426, 426, 437, 437, 449, 449, 468, 468, 599, 599, 621, 621, 737, 737, 750, 750]}, "(ζ, ζ, ζ)": {"ζ = 0": [0, 0, 0, 124, 124, 124, 188, 188, 192, 222, 222, 222, 273, 273, 273, 308, 308, 327, 327, 370, 370, 373, 373, 373, 397, 410, 410, 472, 472, 472, 477, 477, 480, 488, 604, 604, 605, 605, 605, 760, 767, 785], "ζ = 1/4*": [52, 52, 107, 116, 116, 129, 191, 191, 213, 225, 242, 242, 283, 283, 293, 324, 324, 331, 331, 364, 369, 369, 378, 378, 380, 393, 393, 430, 460, 465, 465, 468, 468, 522, 603, 603, 609, 609, 644, 749, 767, 781], "ζ = 1/2": [89, 89, 96, 96, 130, 158, 190, 190, 207, 269, 269, 289, 290, 290, 310, 317, 322, 322, 349, 363, 363, 370, 370, 372, 372, 379, 379, 428, 440, 455, 455, 457, 457, 544, 603, 603, 611, 611, 693, 721, 773, 773]}}, "density_of_states": {"bin_width_cm-1": 40, "percent_of_modes": [0, 1, 8, 5, 3, 5, 6, 9, 11, 14, 5, 11, 2, 0, 0, 9, 1, 1, 5, 3]}, "mean_frequency_cm-1": 378, "mean_frequency_by_element_cm-1": {"Mg": 332, "Hf": 169, "O": 453}, "debye_temperature_of_the_mean_frequency_K": 725, "widest_gap_cm-1": 55, "branch_groups": [{"branches": 6, "range_cm-1": [0, 158], "kinetic_energy_percent": {"Hf": 82, "O": 12}}, {"branches": 28, "range_cm-1": [184, 544], "kinetic_energy_percent": {"O": 57, "Mg": 41}}, {"branches": 8, "range_cm-1": [599, 785], "kinetic_energy_percent": {"O": 92}}], "zero_point_energy_meV_per_atom": 70.2, "vibrational_free_energy_meV_per_atom": {"50 K": 70, "100 K": 69, "200 K": 62, "298 K": 48, "600 K": -31, "1000 K": -190}, "vibrational_entropy_J_per_K_mol_atoms": {"50 K": 0.8, "100 K": 3.4, "200 K": 10.5, "298 K": 17.1, "600 K": 32.0, "1000 K": 44.1}, "isochoric_heat_capacity_J_per_K_mol_atoms": {"50 K": 2.0, "100 K": 6.3, "200 K": 14.4, "298 K": 18.7, "600 K": 23.0, "1000 K": 24.2}, "isochoric_specific_heat_at_298_K_J_per_g_K": 0.449, "mean_on_site_force_constant_N_per_m": {"Mg": 171, "Hf": 543, "O": 221}, "rms_displacement_along_one_axis_at_298_K_Å": {"Mg": 0.071, "Hf": 0.06, "O": 0.075}, "rms_displacement_along_one_axis_at_0_K_Å": {"Mg": 0.049, "Hf": 0.028, "O": 0.053}}, "ground_state": {"method": "r²SCAN", "program": "dft", "energy_above_hull_meV_per_atom": 78, "magnetic_order": "none"}, "notes_on_the_results": {"notes": ["The optical frequencies at Γ are without the shift of the longitudinal modes, which takes none above the highest.", "The zone's boundary is listed only where a wave doubles the cell. The softest mode there has 84% of its kinetic energy on Hf and 12% on O, and moves the atoms mostly across the wavevector. Hf moves furthest."]}, "run_times": {"this_property": ["r²SCAN single point, 15 runs: from 7 s (14 atoms, 4×4×4 k-mesh) to 32 s (28 atoms, 32 k-points) on 4 vCPUs (AMD EPYC), summing to 6.2 min.", "r²SCAN single point, 14 runs (56 atoms, 16 k-points): 12 to 23 s each on 16 vCPUs (AMD EPYC), summing to 4.4 min.", "r²SCAN DFPT permittivity and Born charges with their ground state (14 atoms, 4×4×4 k-mesh, further k-points of its own for the field's response): 15 s on 4 vCPUs (AMD EPYC).", "phonopy, phonon spectrum and thermal properties from given force constants (14 atoms): 3 s on 4 vCPUs (AMD EPYC).", "phonopy, phonon density of states from given force constants (14 atoms): 3 s on 4 vCPUs (AMD EPYC).", "phonopy, phonon dispersion from given force constants (14 atoms): 2 s on 4 vCPUs (AMD EPYC).", "Together these used 97 vCPU-minutes."]}}